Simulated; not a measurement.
{"formula": "Y3Rh9Zn3Si2", "space_group": "P-62m", "property": "relaxed structure and formation energy", "method": {"name": "r²SCAN", "program": "dft", "known_error": "On alloys and other crystals with few anions or none in our tests, it missed measured formation enthalpies by 0.05 eV per atom and volumes by 1.5% on average. Its competing phases and elements may have used any of our builds. Put on one zero, their energies agreed within 0.13 meV per atom in nine of ten, but about one magnetic run in fifty ended in another state."}, "notes": ["A learned potential took the relaxation's first steps, and DFT finished it. No distortion of lower symmetry was looked for, except any that an order of spins or orbitals brings, so the crystal may be unstable against one.", "The hull is built from a list of measured and predicted phases of these elements, in the same method. Most of those were relaxed by a learned potential and then loosely by DFT, which in a few left the potential's cell as it was.", "In our tests the cohesive energies of 22 transition metals missed by 0.4 eV per atom on average, and a compound carries its elements' errors in proportion.", "The states at the Fermi level are averaged over about 0.1 eV.", "A label such as Rh1 counts that element's sites, in the structure's order.", "The formation energy is relative to hcp Y (ferromagnetic in r²SCAN, unlike the real metal; the moments lower that metal by about 40 meV per Y atom), fcc Rh, hcp Zn and diamond Si.", "Our list of phases has no other structure of this formula, so none was compared."], "structure": {"cell": {"a": 9.617, "c": 3.319}, "sites": [["Y", "3f", 0.3949, 0, 0], ["Rh", "3g", 0.1646, 0, 0.5], ["Rh", "6k", 0.1778, 0.7026, 0.5], ["Zn", "3f", 0.7647, 0, 0], ["Si", "2c", "1/3", "2/3", 0]], "relaxed_in": "r²SCAN", "before_relaxation": {"source": "a guess, made by putting other elements into another crystal's structure, and relaxing or resizing it with learned potentials", "space_group": "P-62m", "cell": {"a": 9.613, "c": 3.32}, "sites": [["Y", "3f", 0.396, 0, 0], ["Rh", "3g", 0.1636, 0, 0.5], ["Rh", "6k", 0.1771, 0.7031, 0.5], ["Zn", "3f", 0.7673, 0, 0], ["Si", "2c", "1/3", "2/3", 0]]}}, "values": {"formation_energy_eV_per_atom": -0.81, "energy_above_hull_meV_per_atom": 5, "cohesive_energy_eV_per_atom": 5.23, "band_gap_eV": 0.0, "states_at_fermi_level_per_eV_per_atom": 0.35, "unenhanced_sommerfeld_coefficient_mJ_per_K2_per_mol_of_atoms": 0.82, "density_g_per_cm3": 9.03, "volume_Å3_per_atom": 15.64, "magnetic_order": "none", "dimensions_of_bonding": 3, "is_polar": false, "nearest_neighbours_Å": {"Rh–Si": 2.37, "Rh–Zn": 2.61, "Y–Rh": 2.77}, "neighbours": {"Y": "10 Rh (2 at 2.77, 4 at 3.05 and 4 at 3.06 Å), 2 Si at 2.95 Å, 2 Zn at 3.31 Å and 2 Y at 3.32 Å", "Rh1": "4 Zn at 2.61 Å, 4 Rh (2 at 2.74 and 2 at 2.93 Å) and 2 Y at 2.77 Å", "Rh2": "2 Si at 2.37 Å (89° apart), 2 Zn at 2.66 Å, 4 Rh (1 at 2.93, 2 at 2.94 and 1 at 2.96 Å) and 4 Y (2 at 3.05 and 2 at 3.06 Å)", "Zn": "8 Rh (4 at 2.61 and 4 at 2.66 Å) [cube]", "Si": "6 Rh at 2.37 Å and 3 Y at 2.95 Å"}, "shortest_distances_of_other_pairs_Å": {"Zn–Zn": 3.32, "Si–Si": 3.32, "Zn–Si": 3.77}, "lowest_mixture_of_other_formulas": [{"formula": "Rh6Zn5Si", "space_group": "Immm", "share_of_atoms": 0.385, "formation_energy_eV_per_atom": -0.595, "structure_is_by_analogy": true}, {"formula": "YRh2Si", "space_group": "Cmcm", "share_of_atoms": 0.342, "formation_energy_eV_per_atom": -1.097, "structure_is_by_analogy": true}, {"formula": "YRh2", "space_group": "Fd-3m", "share_of_atoms": 0.176, "formation_energy_eV_per_atom": -0.774, "structure_is_from": "the Materials Project"}, {"formula": "Y2Rh3Zn", "space_group": "R-3m", "share_of_atoms": 0.096, "formation_energy_eV_per_atom": -0.77, "structure_is_by_analogy": true}], "energy_above_that_mixture_meV_per_atom": 5}, "notes_on_the_results": {"notes": ["The relaxed crystal is itself among the listed phases, one built by analogy with a form of Ho₃Rh₉Sn₃Si₂.", "No lower state came from starting with parallel spins."]}, "run_times": {"relaxation_and_ground_state": ["The learned potential PET-MAD, first guess at the structure, which DFT may not use (17 atoms): 15 s on 4 vCPUs (Intel Xeon).", "r²SCAN single point, 5 runs (17 atoms): from 24 s (176 k-points, light settings) to 48 s (375 k-points) on 4 vCPUs (AMD EPYC), summing to 2.9 min.", "r²SCAN relaxation (17 atoms, 176 k-points, 4 steps): 14 s on 16 vCPUs (AMD EPYC).", "r²SCAN single point with band energies (17 atoms, 192 k-points, bands at 108 k-points): 25 s on 16 vCPUs (AMD EPYC).", "Together these used 23 vCPU-minutes."]}}